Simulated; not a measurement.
{"material": "amorphous SiO₂/largely crystalline HfO₂ with an oxide layer of 50% Ra and 50% Zr, at 10.9×10¹⁴ cations/cm²", "family": "thinner and thicker dipole layers between amorphous silica and largely crystalline hafnia", "design": {"dopant": "Ra", "codopant": "Zr", "share": 50, "cations": 12}, "added_cations_1e14_per_cm2": {"Ra": 5.44, "Zr": 5.44}, "method": "Learned potentials made this structure. NEP89 quenched the two films, and PET-MAD relaxed them, and then, with every mass set to 25 u, melted the middle of the stack at 5000 K, held it at 3200 K for 4.5 ps, cooled it to 1400 K in 9 ps and then to 100 K, and relaxed it. r²SCAN at 500 eV (PAW, Γ point, dipole correction) then relaxed it for up to 12 steps, towards 0.12 eV/Å. Atoms tagged 0 stayed where the potentials put them, and those tagged 2 moved as one body. The undoped stacks' and crystalline oxides' values were calculated beforehand in the DFT code, with the same PAW files. A threshold shift is the vacuum step of a blank, which is the same stack with a layer of HfO₂, less this stack's. The blank's layer has as many cations as this one. What HSE06 adds to the blank is taken from a blank with eight. No cell was tested for whether bonds still join the silica to the hafnia.", "check_against_measurements": "At this dose the method failed its check. With La, Al and Y, mean shifts from the blank were 0.37 V off, where predicting no shift gives 0.29, though the three came out in the measured order. From the stack with no layer, which wasn't the check's zero, they were 0.20 V off. The measured values were interpolated or scaled from other doses, and the other elements and quantities are unchecked at this one. No measured shift was compared for Ra. No measured shift was compared for Zr.", "limits": "There is no silicon channel, gate metal or fixed charge, and the layer was put at the interface by hand. The potentials have no explicit long-range electrostatics. PET-MAD's energies favour large dipoles more than r²SCAN's do, so it probably exaggerates differences between layers. The slab's free faces can set its gap. The melt's height is fixed by an assumed volume for each oxide, which the added thickness mostly repeats.", "note": "This is one small glass. Its step scatters from glass to glass by 0.6 to 1.2 V, depending on the layer, so only the mean of many is a prediction. A state's shares are as the DFT code divides it among the atoms, and another division would give other shares.", "zero_of_the_shifts": "The blank only adds HfO₂ to HfO₂, which should shift nothing, yet its vacuum step lies 0.41 ± 0.05 V from that of the stack with no layer, for an unknown cause. So the zero of these shifts is unsure by about that much, and those from the blank were mostly more negative than the measured ones.", "threshold_shift_of_all_cells_V": {"mean": -0.946, "standard_error": 0.072, "cells": 127, "mean_from_the_stack_with_no_layer": -0.534}, "r2SCAN": {"vacuum_step_hafnia_less_silica_eV": -0.693, "slab_gap_eV": 3.74, "highest_filled_state_shares": {"Si": 0.0, "O": 0.95, "Hf": 0.03, "Ra": 0.01, "Zr": 0.0}, "lowest_empty_state_shares": {"Si": 0.02, "O": 0.51, "Hf": 0.02, "Ra": 0.33, "Zr": 0.12}, "threshold_shift_V": -0.655, "largest_force_left_eV_per_angstrom": 0.048, "dopants": {"Ra": {"effective_coordination_number": 5.93, "oxygen_bond_angstrom": 2.821, "share_of_its_oxygens_on_Si": 0.43, "share_of_its_oxygens_on_Hf": 0.43}, "Zr": {"effective_coordination_number": 4.82, "oxygen_bond_angstrom": 2.054, "share_of_its_oxygens_on_Si": 0.52, "share_of_its_oxygens_on_Hf": 0.28}}, "Si_O_Si_bridges": 42, "oxygens_on_one_Si": 13, "O_O_bonds": 0}, "structure_from_the_learned_potentials": {"cell_angstrom": [10.5, 10.5, 31.0], "elements": "Si O Si Si Si O O O O Si O O Si O O O O O Si O O Si O O Si Si O Si O Si O O O O Si O O Si O Si O O O Si Si O Si Si Si O Si O O O Si O O O O O O O O Si O O O O O Si O O O Hf Hf Hf Hf Hf Hf O Hf O Hf O O O O O Hf Hf O O O O Hf O O O Hf O O O O O Hf O O O O Hf Hf Hf Hf O O O O O O O O Hf O Hf O O O Hf O O O O Hf O O O O Hf O Hf O O Hf O O O O O O O O Ra O Zr O Ra Zr O O O Zr O Zr Ra Ra O O O O Ra O Ra Zr Zr", "tags": "111101100011101111100011001001100010010001111001001111000110010000110111121221211111212122211222211112121211212212112211112112211122112222221222111111111111111111111111111111", "positions_angstrom": [[0.392, 7.768, 11.154], [1.166, 1.214, 12.912], [9.103, 0.33, 13.919], [2.652, 7.868, 9.253], [8.864, 7.868, 6.28], [9.615, 2.338, 11.616], [1.896, 7.352, 10.615], [5.533, 2.681, 6.617], [7.373, 4.471, 5.977], [2.384, 2.802, 8.832], [8.062, 5.906, 14.985], [9.417, 4.379, 10.254], [5.506, 5.4, 11.654], [10.433, 10.126, 8.508], [5.104, 0.444, 10.528], [8.597, 1.06, 9.718], [9.741, 7.712, 10.02], [3.116, 1.587, 9.6], [8.224, 7.531, 9.377], [9.747, 3.645, 5.328], [7.304, 3.575, 8.421], [9.928, 2.061, 5.708], [0.069, 6.674, 12.309], [4.954, 10.344, 15.071], [4.35, 5.27, 8.737], [6.373, 3.944, 7.127], [7.81, 10.392, 14.806], [0.784, 9.171, 7.496], [3.167, 4.187, 8.618], [1.05, 10.082, 13.122], [1.046, 3.685, 12.059], [6.188, 0.344, 5.598], [8.029, 0.079, 7.444], [1.421, 7.861, 8.181], [0.077, 3.387, 10.806], [2.064, 2.247, 7.369], [4.922, 0.519, 7.951], [8.419, 1.302, 11.288], [10.311, 8.581, 6.359], [8.949, 4.845, 6.11], [3.718, 6.763, 8.816], [3.317, 9.356, 9.382], [1.722, 2.986, 14.448], [8.47, 4.637, 8.944], [4.078, 0.309, 9.312], [1.906, 10.106, 6.812], [2.13, 1.106, 6.236], [0.364, 2.803, 13.491], [5.07, 1.144, 6.451], [5.334, 5.141, 7.468], [5.578, 0.891, 11.985], [6.011, 9.993, 12.63], [7.128, 5.519, 12.11], [7.735, 5.98, 9.415], [7.746, 10.481, 5.838], [3.649, 1.097, 5.652], [9.071, 6.394, 5.604], [5.153, 4.918, 10.132], [4.944, 6.936, 11.763], [9.815, 1.931, 7.337], [0.899, 1.515, 5.237], [6.937, 1.846, 11.748], [9.45, 4.824, 7.667], [9.256, 0.728, 8.276], [8.181, 7.773, 7.764], [7.981, 8.925, 5.398], [2.485, 9.864, 13.831], [9.594, 1.832, 14.252], [8.751, 1.072, 5.121], [6.385, 0.092, 15.778], [7.243, 8.335, 10.36], [0.95, 2.982, 9.546], [1.097, 9.821, 17.191], [7.062, 9.122, 25.45], [10.344, 9.933, 21.696], [8.812, 6.538, 24.351], [5.31, 1.286, 24.349], [3.81, 5.088, 21.553], [5.31, 6.535, 24.352], [0.005, 8.754, 20.004], [7.006, 4.729, 21.873], [0.305, 3.424, 20.714], [9.03, 2.329, 20.556], [1.69, 2.071, 18.411], [1.809, 10.417, 25.82], [8.222, 3.256, 19.037], [0.065, 5.129, 23.872], [1.833, 6.086, 22.021], [0.062, 9.124, 25.451], [1.81, 6.536, 24.356], [0.058, 10.378, 23.867], [1.644, 8.987, 21.958], [1.932, 1.034, 22.189], [3.559, 10.373, 23.865], [0.061, 3.872, 25.453], [7.062, 2.399, 24.061], [1.809, 2.722, 25.876], [5.379, 3.759, 21.476], [6.969, 7.613, 21.225], [8.715, 3.731, 21.961], [8.716, 6.358, 22.24], [8.812, 7.973, 25.878], [7.399, 0.973, 20.066], [5.31, 10.414, 25.822], [4.571, 7.696, 18.83], [0.062, 7.655, 24.061], [4.046, 9.337, 17.57], [6.554, 1.501, 16.496], [8.809, 10.415, 25.826], [4.506, 8.33, 15.766], [8.812, 1.287, 24.35], [3.561, 9.122, 25.449], [6.92, 0.104, 21.811], [1.811, 7.976, 25.879], [5.161, 1.018, 22.199], [8.283, 7.874, 13.247], [7.063, 10.372, 23.865], [3.56, 7.648, 24.064], [5.506, 6.335, 22.227], [5.601, 9.059, 21.762], [3.304, 0.625, 19.89], [3.562, 10.049, 21.698], [0.06, 2.406, 24.058], [1.81, 2.051, 20.436], [0.155, 6.052, 20.007], [7.062, 7.649, 24.062], [8.808, 5.164, 25.822], [1.557, 7.585, 20.36], [8.82, 1.025, 22.261], [2.098, 7.371, 18.359], [5.311, 2.722, 25.875], [3.557, 5.121, 23.869], [10.37, 5.138, 21.722], [3.449, 8.508, 20.341], [7.058, 5.123, 23.867], [3.56, 2.399, 24.062], [5.309, 5.164, 25.825], [3.56, 3.871, 25.452], [8.812, 2.723, 25.878], [1.808, 1.288, 24.347], [2.961, 3.63, 20.52], [5.311, 7.974, 25.876], [7.061, 3.87, 25.45], [1.811, 5.165, 25.832], [6.652, 9.147, 16.54], [5.861, 7.715, 14.356], [3.253, 1.495, 16.23], [4.57, 1.691, 12.977], [4.922, 6.83, 17.016], [9.806, 4.159, 13.675], [7.176, 5.791, 20.244], [2.43, 4.559, 17.716], [9.401, 8.058, 16.479], [8.886, 5.805, 13.104], [4.841, 4.516, 12.814], [5.67, 2.475, 19.008], [7.808, 7.908, 15.218], [10.459, 0.868, 20.242], [8.369, 9.065, 21.556], [10.336, 9.802, 14.208], [6.475, 8.158, 12.24], [2.663, 7.58, 15.391], [3.04, 1.285, 14.278], [6.596, 3.505, 14.508], [8.746, 5.671, 18.118], [8.736, 0.111, 12.336], [6.422, 8.121, 19.379], [0.563, 5.837, 16.658], [4.0, 5.955, 19.781], [9.071, 10.171, 18.11], [0.697, 9.236, 11.798], [2.561, 5.744, 13.295], [2.622, 0.371, 17.78], [1.077, 7.728, 16.666]]}, "structure_after_r2SCAN": {"cell_angstrom": [10.5, 10.5, 31.0], "elements": "Si O Si Si Si O O O O Si O O Si O O O O O Si O O Si O O Si Si O Si O Si O O O O Si O O Si O Si O O O Si Si O Si Si Si O Si O O O Si O O O O O O O O Si O O O O O Si O O O Hf Hf Hf Hf Hf Hf O Hf O Hf O O O O O Hf Hf O O O O Hf O O O Hf O O O O O Hf O O O O Hf Hf Hf Hf O O O O O O O O Hf O Hf O O O Hf O O O O Hf O O O O Hf O Hf O O Hf O O O O O O O O Ra O Zr O Ra Zr O O O Zr O Zr Ra Ra O O O O Ra O Ra Zr Zr", "tags": "111101100011101111100011001001100010010001111001001111000110010000110111121221211111212122211222211112121211212212112211112112211122112222221222111111111111111111111111111111", "positions_angstrom": [[0.389, 7.737, 11.165], [1.143, 1.21, 12.87], [9.104, 0.234, 13.881], [2.643, 7.852, 9.268], [8.864, 7.868, 6.28], [9.627, 2.274, 11.57], [1.882, 7.313, 10.609], [5.533, 2.681, 6.617], [7.373, 4.471, 5.977], [2.384, 2.802, 8.832], [7.986, 5.853, 14.953], [9.389, 4.34, 10.245], [5.459, 5.399, 11.664], [10.433, 10.126, 8.508], [5.117, 0.437, 10.497], [8.574, 1.045, 9.695], [9.743, 7.674, 10.016], [3.098, 1.57, 9.59], [8.22, 7.529, 9.383], [9.747, 3.645, 5.328], [7.304, 3.575, 8.421], [9.928, 2.061, 5.708], [0.06, 6.674, 12.339], [4.929, 10.37, 14.994], [4.35, 5.27, 8.737], [6.373, 3.944, 7.127], [7.809, 10.298, 14.765], [0.784, 9.171, 7.496], [3.167, 4.187, 8.618], [1.079, 10.075, 13.053], [1.021, 3.66, 12.039], [6.188, 0.344, 5.598], [8.029, 0.079, 7.444], [1.421, 7.861, 8.181], [0.062, 3.364, 10.794], [2.064, 2.247, 7.369], [4.922, 0.519, 7.951], [8.424, 1.243, 11.274], [10.311, 8.581, 6.359], [8.949, 4.845, 6.11], [3.718, 6.763, 8.816], [3.3, 9.351, 9.383], [1.66, 2.979, 14.421], [8.464, 4.636, 8.944], [4.071, 0.297, 9.31], [1.906, 10.106, 6.812], [2.13, 1.106, 6.236], [0.319, 2.761, 13.452], [5.07, 1.144, 6.451], [5.334, 5.141, 7.468], [5.581, 0.868, 11.962], [6.017, 9.975, 12.596], [7.091, 5.567, 12.068], [7.73, 5.979, 9.392], [7.746, 10.481, 5.838], [3.649, 1.097, 5.652], [9.071, 6.394, 5.604], [5.146, 4.909, 10.124], [4.895, 6.935, 11.722], [9.815, 1.931, 7.337], [0.899, 1.515, 5.237], [6.959, 1.809, 11.747], [9.45, 4.824, 7.667], [9.256, 0.728, 8.276], [8.181, 7.773, 7.764], [7.981, 8.925, 5.398], [2.546, 9.902, 13.704], [9.545, 1.762, 14.189], [8.751, 1.072, 5.121], [6.36, 0.062, 15.713], [7.24, 8.337, 10.349], [0.946, 2.999, 9.526], [0.94, 9.818, 17.132], [6.941, 9.021, 25.372], [10.242, 9.851, 21.61], [8.691, 6.437, 24.273], [5.188, 1.185, 24.271], [3.697, 5.023, 21.464], [5.189, 6.434, 24.274], [-0.102, 8.643, 19.965], [6.902, 4.702, 21.759], [0.214, 3.312, 20.771], [8.93, 2.244, 20.479], [1.542, 2.042, 18.36], [1.688, 10.316, 25.742], [8.217, 3.144, 18.921], [-0.056, 5.028, 23.794], [1.709, 6.017, 21.975], [-0.06, 9.024, 25.373], [1.689, 6.435, 24.278], [-0.064, 10.278, 23.789], [1.544, 8.9, 21.893], [1.814, 0.946, 22.118], [3.438, 10.273, 23.787], [-0.06, 3.772, 25.375], [6.941, 2.298, 23.983], [1.687, 2.622, 25.798], [5.28, 3.73, 21.347], [6.823, 7.564, 21.07], [8.564, 3.654, 21.862], [8.596, 6.278, 22.162], [8.691, 7.873, 25.8], [7.26, 0.946, 20.03], [5.189, 10.314, 25.744], [4.387, 7.668, 18.684], [-0.059, 7.554, 23.983], [3.892, 9.306, 17.443], [6.58, 1.466, 16.417], [8.688, 10.314, 25.748], [4.362, 8.361, 15.642], [8.691, 1.186, 24.273], [3.44, 9.021, 25.371], [6.8, 0.04, 21.737], [1.689, 7.875, 25.802], [5.041, 0.948, 22.124], [8.255, 7.85, 13.255], [6.942, 10.271, 23.787], [3.439, 7.548, 23.986], [5.403, 6.276, 22.136], [5.457, 9.001, 21.645], [3.204, 0.59, 19.81], [3.443, 9.983, 21.609], [-0.061, 2.306, 23.98], [1.701, 1.986, 20.369], [0.11, 5.911, 19.902], [6.94, 7.548, 23.984], [8.686, 5.064, 25.745], [1.459, 7.502, 20.284], [8.712, 0.924, 22.197], [1.972, 7.326, 18.252], [5.19, 2.622, 25.797], [3.436, 5.021, 23.791], [10.252, 5.063, 21.64], [3.301, 8.507, 20.206], [6.937, 5.022, 23.789], [3.439, 2.299, 23.984], [5.188, 5.063, 25.747], [3.438, 3.77, 25.375], [8.691, 2.622, 25.8], [1.687, 1.187, 24.269], [2.852, 3.573, 20.435], [5.19, 7.873, 25.798], [6.94, 3.77, 25.373], [1.689, 5.065, 25.754], [6.563, 9.131, 16.5], [5.793, 7.742, 14.285], [3.177, 1.461, 16.184], [4.588, 1.697, 12.927], [4.719, 6.814, 16.863], [9.72, 4.092, 13.599], [7.115, 5.753, 20.114], [2.287, 4.565, 17.756], [9.295, 7.995, 16.439], [8.837, 5.803, 13.102], [4.829, 4.5, 12.817], [5.491, 2.394, 18.963], [7.713, 7.86, 15.216], [10.358, 0.775, 20.164], [8.224, 8.996, 21.405], [10.381, 9.755, 14.144], [6.434, 8.113, 12.24], [2.529, 7.694, 15.227], [3.04, 1.309, 14.23], [6.769, 3.314, 14.317], [8.741, 5.502, 17.968], [8.744, 0.036, 12.291], [6.237, 8.086, 19.25], [0.565, 5.836, 16.35], [3.82, 5.964, 19.733], [8.847, 10.05, 18.13], [0.708, 9.237, 11.726], [2.438, 5.605, 13.42], [2.457, 0.353, 17.715], [0.975, 7.728, 16.546]]}, "run_times": ["melt and quench of 2 cells with the learned potential PET-MAD, 64 runs (174 atoms): 2,303 to 6,166 s each on 4 vCPUs (AMD EPYC, Intel Xeon).", "r²SCAN relaxation, 127 runs (174 atoms): 258 to 2,136 s each on 16 vCPUs (AMD EPYC, Intel Xeon).", "HSE06 single point, 4 runs (174 atoms): 678 to 1,135 s each on 16 vCPUs (AMD EPYC)."]}